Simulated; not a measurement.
{"material": "amorphous SiO₂/largely crystalline HfO₂ with an oxide layer of 75% Gd and 25% Be", "family": "dipole layers between amorphous silica and largely crystalline hafnia", "design": {"dopant": "Be", "codopant": "Gd", "share": 75}, "added_cations_1e14_per_cm2": {"Be": 1.81, "Gd": 5.44}, "method": "Learned potentials made this structure. NEP89 quenched the two films, and PET-MAD relaxed them, and then, with every mass set to 25 u, melted the middle of the stack at 5000 K, held it at 3200 K for 4.5 ps, cooled it to 1400 K in 9 ps and then to 100 K, and relaxed it. r²SCAN in VASP at 420 eV (PAW, Γ point, dipole correction) then relaxed it for up to 12 steps, towards 0.12 eV/Å. Atoms tagged 0 stayed where the potentials put them, and those tagged 2 moved as one body. A threshold shift is the vacuum step of a blank, which is the same stack with a layer of HfO₂, less this stack's. The learned potential is poor for open 4f shells, so it melted Y in place of Gd, and only the DFT relaxation tells the two apart. There Gd is trivalent, with its 4f electrons held in the core, so their levels are left out of the gap. Our DFT code has no PAW file of Eu, Gd or Yb with 4f in the core, so VASP calculated these cells. The undoped ones are our DFT code's.", "check_against_measurements": "This method missed its check: for six elements, differences between mean shifts were 0.32 V off, where 0.25 was allowed and predicting no change gives 0.44. That supports a large change's direction, and not its size. The other quantities are unchecked. No measured shift was compared for Be. Measured with Gd alone, in other stacks: about −0.35 V from a cap of unknown dose, though +0.11 V without the gate's silicon overlayer (Caraveo-Frescas et al., Applied Physics Letters, 2012).", "limits": "There is no silicon channel, gate metal or fixed charge, and the layer was put at the interface by hand. The potentials have no explicit long-range electrostatics. PET-MAD's energies favour large dipoles more than r²SCAN's do, so it probably exaggerates differences between layers. The slab's free faces can set its gap. The melt's height is fixed by an assumed volume for each oxide, which the added thickness mostly repeats.", "note": "This is one small glass. Its step scatters from glass to glass by 0.6 to 1.2 V, depending on the layer, so only the mean of many is a prediction. A state's shares are of its weight inside VASP's PAW spheres, and another division would give other shares.", "zero_of_the_shifts": "The blank only adds HfO₂ to HfO₂, which should shift nothing, yet its vacuum step lies 0.26 ± 0.05 V from that of the stack with no layer, for an unknown cause. So the zero of these shifts is unsure by about that much, and those from the blank were mostly more negative than the measured ones.", "threshold_shift_of_all_cells_V": {"mean": -0.339, "standard_error": 0.062, "cells": 125, "mean_from_the_stack_with_no_layer": -0.072}, "r2SCAN": {"vacuum_step_hafnia_less_silica_eV": -1.084, "slab_gap_eV": 4.443, "highest_filled_state_shares": {"Si": 0.0, "O": 0.92, "Hf": 0.05, "Gd": 0.03, "Be": 0.0}, "lowest_empty_state_shares": {"Si": 0.0, "O": 0.15, "Hf": 0.83, "Gd": 0.01, "Be": 0.0}, "threshold_shift_V": -0.782, "largest_force_left_eV_per_angstrom": 0.061, "dopants": {"Be": {"effective_coordination_number": 3.19, "oxygen_bond_angstrom": 1.586, "share_of_its_oxygens_on_Si": 0.43, "share_of_its_oxygens_on_Hf": 0.57}, "Gd": {"effective_coordination_number": 5.66, "oxygen_bond_angstrom": 2.306, "share_of_its_oxygens_on_Si": 0.5, "share_of_its_oxygens_on_Hf": 0.54}}, "Si_O_Si_bridges": 40, "oxygens_on_one_Si": 16, "O_O_bonds": 0}, "structure_from_the_learned_potentials": {"cell_angstrom": [10.5, 10.5, 29.0], "elements": "Si O O O O Si O Si O O O O O O O O Si O O O O Si Si O Si Si Si Si O O O O O O O O O Si O O O Si Si O O O Si O Si Si Si Si O O Si O O O O O O O Si Si O O Si Si O Si O O O O O O O Hf O O O O O O Hf Hf Hf Hf Hf Hf Hf O O Hf Hf Hf Hf Hf Hf Hf Hf Hf Hf O O O O O Hf O O O Hf O O Hf O O O O O O O O O O O O O Hf O O Hf O O O O O Hf O O O O O O O O Gd O O Be Gd Be O O Gd O O Gd Gd O O Gd", "tags": "0000011001100101111111111000100010000001101111100111010010010100111111102211121211121211122221211111122122122111212211122212221222112222111221121111111111111111111", "positions_angstrom": [[9.438, 1.567, 7.458], [3.667, 6.087, 7.617], [10.252, 8.343, 5.837], [7.912, 2.169, 7.61], [0.241, 3.894, 8.739], [1.032, 7.834, 12.054], [6.584, 6.186, 11.807], [0.986, 3.529, 7.365], [6.335, 0.138, 7.372], [8.307, 8.026, 10.741], [5.543, 1.736, 11.908], [3.45, 8.221, 9.14], [4.907, 9.695, 5.48], [1.034, 1.946, 10.891], [9.073, 8.654, 8.336], [2.268, 3.877, 12.021], [0.917, 4.77, 12.387], [2.975, 1.461, 12.533], [10.284, 4.665, 11.212], [6.032, 5.673, 14.338], [2.401, 8.696, 12.362], [6.151, 6.83, 13.237], [7.176, 4.55, 16.68], [1.427, 6.305, 12.425], [9.615, 4.763, 9.714], [6.342, 1.71, 7.727], [2.511, 9.424, 8.55], [1.383, 8.343, 6.04], [10.46, 8.336, 13.197], [2.467, 2.821, 7.488], [5.47, 8.047, 7.42], [5.261, 2.635, 6.911], [5.547, 4.092, 10.668], [9.355, 0.16, 6.677], [1.267, 4.969, 6.691], [10.402, 2.577, 6.602], [9.43, 6.233, 9.077], [3.481, 10.419, 5.892], [10.253, 1.352, 8.851], [1.718, 10.265, 9.67], [5.602, 6.37, 9.389], [2.72, 5.62, 6.37], [4.534, 1.15, 13.051], [7.938, 4.6, 9.969], [6.009, 1.825, 9.308], [4.659, 10.03, 13.021], [2.471, 2.431, 11.307], [7.583, 8.795, 6.092], [6.082, 9.27, 6.557], [5.238, 2.535, 10.505], [3.697, 8.768, 13.351], [9.447, 7.75, 9.656], [2.229, 6.995, 5.607], [9.859, 10.477, 11.115], [9.071, 9.065, 6.748], [2.196, 9.582, 5.322], [9.407, 2.369, 16.116], [1.453, 8.596, 7.646], [3.56, 4.339, 5.704], [7.091, 8.118, 13.645], [3.37, 10.364, 7.532], [0.391, 7.9, 10.544], [4.518, 7.212, 8.429], [3.714, 2.834, 6.391], [4.552, 7.378, 13.227], [8.477, 4.926, 15.891], [10.169, 0.96, 15.954], [6.492, 5.383, 10.393], [7.427, 3.466, 17.946], [0.407, 0.653, 10.138], [3.635, 2.424, 10.213], [3.457, 1.497, 5.461], [0.23, 9.816, 21.652], [3.735, 2.042, 21.86], [3.694, 4.713, 14.831], [1.868, 0.709, 19.695], [9.032, 0.667, 19.798], [7.234, 0.57, 23.241], [5.524, 3.475, 20.083], [7.229, 9.816, 21.653], [7.496, 0.751, 17.778], [6.818, 5.831, 17.678], [1.996, 3.414, 19.991], [5.481, 6.977, 23.671], [7.116, 4.709, 19.622], [3.733, 0.568, 23.239], [8.962, 2.094, 18.347], [7.184, 10.076, 19.469], [1.988, 7.281, 18.26], [1.982, 8.407, 22.136], [8.982, 3.16, 22.156], [8.98, 4.534, 23.625], [1.983, 1.72, 23.676], [9.124, 7.413, 18.17], [5.482, 8.407, 22.136], [0.248, 10.012, 19.507], [2.075, 2.254, 18.2], [3.687, 6.548, 15.586], [5.423, 7.375, 18.307], [3.798, 4.636, 19.544], [3.665, 10.119, 19.418], [7.231, 5.826, 23.25], [3.731, 5.827, 23.25], [5.436, 8.667, 19.937], [8.981, 6.976, 23.671], [5.48, 9.781, 23.603], [3.688, 8.672, 17.878], [1.98, 4.534, 23.625], [5.483, 3.158, 22.157], [3.38, 0.783, 17.715], [3.806, 3.292, 18.097], [0.054, 0.77, 17.637], [0.231, 5.826, 23.249], [5.41, 5.97, 19.757], [3.73, 4.566, 21.671], [0.233, 0.57, 23.239], [7.224, 8.486, 18.063], [5.447, 0.625, 19.363], [3.753, 6.103, 17.657], [0.231, 4.568, 21.67], [5.481, 4.535, 23.625], [7.232, 4.568, 21.67], [1.984, 8.626, 19.927], [0.232, 2.045, 21.86], [8.985, 9.779, 23.604], [1.98, 6.976, 23.669], [4.54, 1.917, 14.445], [3.732, 7.29, 21.854], [0.231, 7.29, 21.853], [8.982, 8.405, 22.136], [8.843, 5.898, 19.563], [8.888, 3.392, 20.054], [1.984, 3.159, 22.156], [8.983, 1.719, 23.678], [7.231, 7.289, 21.853], [7.234, 2.044, 21.862], [0.112, 3.408, 18.213], [5.952, 3.745, 15.991], [0.181, 4.805, 19.613], [5.485, 1.719, 23.678], [1.983, 9.781, 23.604], [2.044, 5.889, 19.683], [9.09, 8.629, 19.886], [3.727, 9.815, 21.651], [9.096, 7.752, 16.192], [0.614, 4.231, 13.884], [0.234, 6.05, 17.922], [5.394, 1.681, 17.256], [0.384, 8.636, 17.91], [3.276, 8.759, 14.942], [4.388, 9.162, 16.237], [0.448, 8.725, 15.414], [5.249, 4.451, 14.823], [1.738, 3.067, 16.364], [1.017, 0.626, 15.133], [8.645, 9.247, 12.354], [5.285, 7.7, 16.185], [1.801, 6.957, 16.069], [2.456, 2.785, 14.468], [7.274, 9.059, 15.835], [5.454, 10.255, 16.164], [9.151, 10.278, 15.374], [0.006, 4.452, 16.095]]}, "structure_after_r2SCAN": {"cell_angstrom": [10.5, 10.5, 29.0], "elements": "Si O O O O Si O Si O O O O O O O O Si O O O O Si Si O Si Si Si Si O O O O O O O O O Si O O O Si Si O O O Si O Si Si Si Si O O Si O O O O O O O Si Si O O Si Si O Si O O O O O O O Hf O O O O O O Hf Hf Hf Hf Hf Hf Hf O O Hf Hf Hf Hf Hf Hf Hf Hf Hf Hf O O O O O Hf O O O Hf O O Hf O O O O O O O O O O O O O Hf O O Hf O O O O O Hf O O O O O O O O Gd O O Be Gd Be O O Gd O O Gd Gd O O Gd", "tags": "0000011001100101111111111000100010000001101111100111010010010100111111102211121211121211122221211111122122122111212211122212221222112222111221121111111111111111111", "positions_angstrom": [[9.438, 1.567, 7.458], [3.667, 6.087, 7.617], [10.252, 8.343, 5.837], [7.912, 2.169, 7.61], [0.241, 3.894, 8.739], [1.01, 7.819, 11.912], [6.675, 6.096, 11.733], [0.986, 3.529, 7.365], [6.335, 0.138, 7.372], [8.326, 8.04, 10.757], [5.505, 1.74, 11.889], [3.45, 8.221, 9.14], [4.907, 9.695, 5.48], [1.004, 1.972, 10.838], [9.073, 8.654, 8.336], [2.271, 3.88, 11.87], [0.922, 4.771, 12.242], [2.956, 1.405, 12.349], [10.232, 4.657, 11.15], [5.759, 5.654, 14.16], [2.353, 8.72, 12.132], [6.064, 6.792, 13.064], [6.989, 4.44, 16.389], [1.447, 6.298, 12.285], [9.586, 4.746, 9.656], [6.342, 1.71, 7.727], [2.511, 9.424, 8.55], [1.383, 8.343, 6.04], [10.435, 8.266, 13.064], [2.467, 2.821, 7.488], [5.47, 8.047, 7.42], [5.261, 2.635, 6.911], [5.532, 4.07, 10.613], [9.355, 0.16, 6.677], [1.267, 4.969, 6.691], [10.402, 2.577, 6.602], [9.43, 6.233, 9.077], [3.481, 10.419, 5.892], [10.253, 1.352, 8.851], [1.734, 10.286, 9.657], [5.604, 6.357, 9.359], [2.72, 5.62, 6.37], [4.463, 1.086, 12.961], [7.916, 4.544, 9.848], [6.039, 1.784, 9.311], [4.605, 9.981, 12.905], [2.469, 2.431, 11.163], [7.583, 8.795, 6.092], [6.082, 9.27, 6.557], [5.232, 2.515, 10.467], [3.646, 8.686, 13.108], [9.427, 7.749, 9.644], [2.229, 6.995, 5.607], [9.88, 10.462, 11.104], [9.071, 9.065, 6.748], [2.196, 9.582, 5.322], [9.192, 2.296, 15.808], [1.453, 8.596, 7.646], [3.56, 4.339, 5.704], [6.977, 8.06, 13.546], [3.37, 10.364, 7.532], [0.407, 7.901, 10.409], [4.518, 7.212, 8.429], [3.714, 2.834, 6.391], [4.524, 7.367, 12.79], [8.284, 4.887, 15.629], [9.956, 0.899, 15.58], [6.502, 5.336, 10.317], [7.252, 3.325, 17.627], [0.408, 0.646, 10.125], [3.646, 2.407, 10.088], [3.457, 1.497, 5.461], [0.016, 9.684, 21.338], [3.52, 1.91, 21.546], [3.5, 4.588, 14.619], [1.626, 0.566, 19.392], [8.816, 0.525, 19.455], [7.019, 0.438, 22.927], [5.32, 3.33, 19.77], [7.015, 9.684, 21.34], [7.305, 0.547, 17.415], [6.572, 5.667, 17.422], [1.786, 3.276, 19.705], [5.267, 6.845, 23.358], [6.904, 4.543, 19.324], [3.518, 0.437, 22.925], [8.747, 1.945, 18.0], [6.96, 9.947, 19.172], [1.797, 7.136, 18.044], [1.767, 8.276, 21.822], [8.768, 3.029, 21.842], [8.766, 4.403, 23.312], [1.769, 1.588, 23.362], [8.939, 7.285, 17.936], [5.268, 8.275, 21.822], [0.028, 9.886, 19.23], [1.874, 2.138, 17.943], [3.511, 6.393, 15.398], [5.233, 7.226, 18.059], [3.6, 4.513, 19.258], [3.452, 9.988, 19.121], [7.017, 5.695, 22.937], [3.517, 5.695, 22.936], [5.213, 8.544, 19.645], [8.767, 6.844, 23.358], [5.266, 9.649, 23.289], [3.465, 8.53, 17.605], [1.765, 4.403, 23.311], [5.268, 3.027, 21.843], [3.14, 0.65, 17.44], [3.592, 3.166, 17.824], [-0.208, 0.58, 17.245], [0.017, 5.694, 22.935], [5.212, 5.83, 19.502], [3.515, 4.435, 21.357], [0.018, 0.438, 22.926], [7.034, 8.318, 17.842], [5.241, 0.477, 19.048], [3.556, 5.961, 17.449], [0.016, 4.436, 21.356], [5.267, 4.403, 23.311], [7.018, 4.437, 21.356], [1.806, 8.492, 19.658], [0.018, 1.913, 21.547], [8.77, 9.648, 23.29], [1.766, 6.844, 23.356], [4.38, 1.786, 14.39], [3.518, 7.158, 21.541], [0.016, 7.158, 21.539], [8.768, 8.274, 21.823], [8.619, 5.741, 19.258], [8.656, 3.234, 19.748], [1.769, 3.027, 21.842], [8.768, 1.587, 23.364], [7.017, 7.158, 21.54], [7.019, 1.913, 21.548], [-0.109, 3.231, 17.961], [5.793, 3.63, 15.67], [-0.044, 4.642, 19.33], [5.27, 1.587, 23.365], [1.768, 9.65, 23.291], [1.832, 5.73, 19.428], [8.898, 8.488, 19.616], [3.513, 9.683, 21.338], [8.961, 7.711, 15.984], [0.552, 4.206, 13.706], [0.038, 5.93, 17.698], [5.16, 1.572, 16.898], [0.216, 8.488, 17.696], [3.147, 8.547, 14.678], [4.184, 8.965, 16.014], [0.349, 8.653, 15.269], [5.045, 4.372, 14.569], [1.527, 2.994, 16.171], [0.844, 0.65, 14.789], [8.602, 9.323, 12.394], [5.099, 7.55, 15.982], [1.615, 6.801, 15.861], [2.229, 2.622, 14.271], [7.098, 9.051, 15.653], [5.183, 10.096, 15.925], [8.975, 10.229, 14.896], [-0.153, 4.452, 15.845]]}, "run_times": ["melt and quench of 2 cells with the learned potential PET-MAD, 64 runs (163 atoms): 2,070 to 7,181 s each on 4 vCPUs (AMD EPYC, Intel Xeon).", "r²SCAN relaxation in VASP, 127 runs (163 atoms): 736 to 7,932 s each on 16 vCPUs (AMD EPYC, Intel Xeon).", "HSE06 single point in VASP, 4 runs (163 atoms): 1,262 to 3,246 s each on 16 vCPUs (AMD EPYC)."]}